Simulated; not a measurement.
{"formula": "Ba2CrO4", "space_group": "Pnma", "property": "relaxed structure and formation energy", "method": {"name": "r²SCAN+U (U = 1 eV on Cr)", "program": "dft", "known_error": "On oxides and halides with a U in our tests, it missed measured formation enthalpies by 0.03 eV per atom and volumes by 1% on average. Its competing phases and elements may have used one too. Put on one zero, their energies agreed within 0.13 meV per atom in nine of ten, but about one magnetic run in fifty ended in another state."}, "notes": ["A learned potential took the relaxation's first steps, and DFT finished it. No distortion of lower symmetry was looked for, except any that an order of spins or orbitals brings, so the crystal may be unstable against one.", "The hull is built from a list of measured and predicted phases of these elements, in the same method. Most of those were relaxed by a learned potential and then loosely by DFT, which in a few left the potential's cell as it was.", "The energies of the metals with a U, and of O₂, F₂ and Cl₂, each have a shift that is fitted to measured formation enthalpies.", "A label such as Ba1 counts that element's sites, in the structure's order.", "The formation energy is relative to bcc Ba, Cr's fitted energy and O₂'s fitted energy.", "In our tests on oxides, the gap in r²SCAN with a U missed measured ones by 0.5 eV on average, and was about as often too wide as too narrow.", "r²SCAN+U can choose the wrong magnetic order, or give one to a crystal that really has none."], "caution": "Some of these results are doubtful; see the notes after them.", "structure": {"cell": {"a": 7.637, "b": 5.9, "c": 10.526}, "sites": [["Ba", "4c", 0.0059, 0.25, 0.1961], ["Ba", "4c", 0.3494, 0.25, 0.9262], ["Cr", "4c", 0.2816, 0.25, 0.5783], ["O", "4c", 0.0107, 0.25, 0.9197], ["O", "4c", 0.1888, 0.25, 0.4217], ["O", "8d", 0.1915, 0.0046, 0.648]], "relaxed_in": "r²SCAN+U (U = 1 eV on Cr)", "before_relaxation": {"source": "a calculated one from the Materials Project", "space_group": "Pnma", "cell": {"a": 7.682, "b": 5.919, "c": 10.546}, "sites": [["Ba", "4c", 0.0061, 0.25, 0.1945], ["Ba", "4c", 0.3502, 0.25, 0.9245], ["Cr", "4c", 0.2803, 0.25, 0.5786], ["O", "4c", 0.0086, 0.25, 0.919], ["O", "4c", 0.1874, 0.25, 0.4223], ["O", "8d", 0.1912, 0.0053, 0.6488]]}}, "values": {"formation_energy_eV_per_atom": -2.773, "energy_above_hull_meV_per_atom": 0, "band_gap_eV": 1.83, "gap_is_direct": true, "least_direct_gap_eV": 1.83, "density_g_per_cm3": 5.47, "volume_Å3_per_atom": 16.94, "magnetic_order": "ferrimagnetic", "kind_of_order_is_decided_in_this_method": false, "net_moment_μB_per_formula_unit": 1.0, "dimensions_of_bonding": 3, "is_polar": false, "nearest_neighbours_Å": {"Cr–O": 1.75, "Ba–O": 2.59}, "neighbours": {"Ba1": "9 O at 2.69 to 3.19 Å", "Ba2": "10 O (8 at 2.59 to 3.09 and 2 at 3.48 Å) and 1 Cr at 3.30 Å [1 more O at 3.84 Å]", "Cr": "4 O (1 at 1.75, 2 at 1.76 and 1 at 1.79 Å) [CrO₄ tetrahedron, angles 103 to 114°]", "O1": "1 Cr at 1.75 Å and 4 Ba (1 at 2.59, 1 at 2.91 and 2 at 3.19 Å)", "O2": "1 Cr at 1.79 Å and 5 Ba at 2.72 to 3.05 Å", "O3": "1 Cr at 1.76 Å and 5 Ba (4 at 2.69 to 3.09 and 1 at 3.48 Å)"}, "shortest_distances_of_other_pairs_Å": {"Ba–Ba": 3.87}, "lowest_mixture_of_other_formulas": [{"formula": "Ba3CrO5", "space_group": "I4/mcm", "share_of_atoms": 0.593, "formation_energy_eV_per_atom": -2.796, "structure_is_from": "the Materials Project"}, {"formula": "Ba5Cr5O14", "space_group": "P-3m1", "share_of_atoms": 0.264, "formation_energy_eV_per_atom": -2.68, "structure_is_from": "the Materials Project"}, {"formula": "Ba3Cr2O8", "space_group": "C2", "share_of_atoms": 0.143, "formation_energy_eV_per_atom": -2.686, "structure_is_from": "the Materials Project"}], "energy_above_that_mixture_meV_per_atom": -24}, "measured": ["Measured on Ba2CrO4 (Pna21): volume 16.76 Å³/atom (diffraction)."], "notes_on_the_results": {"notes": ["The lowest orders that were compared lie within 1 meV per magnetic atom of each other, so in this method the crystal would order only below about 10 K, if at all, unless other pairs of spins couple more strongly.", "In a separate calculation of its elastic constants at 0 K, a strain lowered the structure's energy, so it came out mechanically unstable. These values are for it undistorted.", "Another structure of this formula, one built by analogy with a form of Ba₂VO₄, in space group P2_1/c, lies 1 meV per atom below the crystal, which counts as a tie, and has nearly the same volume.", "The relaxed crystal is itself among the listed phases, one from the Materials Project, and the Materials Project or the COD lists a sample in its space group.", "The magnetic order is undecided, since the lowest states are too close to rank with confidence.", "The gap depends on the order: in r²SCAN+U and on the same k-points, another state, with opposed spins and no net moment, has a gap that is 0.08 eV wider.", "Occupations of the d shells' natural orbitals, out of 1 for each spin, with U = 1 eV on Cr: Cr, majority 0.97 × 2, 0.38, 0.37, 0.36 and minority 0.31 × 2, 0.30, 0.20 × 2.", "The electrons with a U may settle in several states, and this is the lowest that a search found in this cell.", "The band gap is direct, at Γ. Both edges of the gap belong to the majority spin. The valence bands are as high at a point near k = (0.25, 0, 0), to within 0.01 eV. Here k is in the reciprocal axes of the conventional cell."]}, "run_times": {"relaxation_and_ground_state": ["The learned potential PET-OMat, first guess at the structure, which DFT may not use (28 atoms): 7 s on 4 vCPUs (Intel Xeon).", "r²SCAN+U single point, 9 runs (28 atoms): from 16 s (24 k-points, light settings) to 38 s (24 k-points, spin-polarised, light settings) on 4 vCPUs (AMD EPYC), summing to 4.6 min.", "r²SCAN+U single point, 11 runs (spin-polarised): from 7 s (28 atoms, 24 k-points, light settings) to 89 s (56 atoms, 40 k-points) on 16 vCPUs, summing to 4.9 min.", "r²SCAN+U search for the lowest filling of the orbitals, 2 runs (28 atoms, 8 k-points, spin-polarised, light settings): 30 to 58 s each on 4 vCPUs (AMD EPYC).", "r²SCAN+U relaxation (28 atoms, 24 k-points, spin-polarised, 5 steps): 22 s on 16 vCPUs (AMD EPYC).", "r²SCAN+U single point with band energies, 2 runs (28 atoms, 80 k-points, spin-polarised): 35 s (bands at 15 k-points) and 1.7 min (bands at 72 k-points) on 16 vCPUs (AMD EPYC).", "Together these used 2.4 vCPU-hours."]}}